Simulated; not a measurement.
{"formula": "CdC4N2H4Cl2", "space_group": "C2/m", "property": "point defect", "of": {"defect": "N vacancy"}, "method": {"name": "r²SCAN+rVV10 supercell at one k-point, searched from several starting structures in PBEsol, corrected for its size, and set against HSE06's band edges", "program": "VASP 6.6.1, with our DFT code for the band edges and the permittivity, our DFT code for the search for higher spins, and pydefect 0.10.1 for the correction", "known_error": "Seven anion vacancies' levels were 0.6 eV from measured ones on average; formation energies were 0.5 eV off for Schottky and Frenkel pairs, nearly all in halides, and a like calculation of neutral oxygen vacancies was 0.8 eV off."}, "notes": ["Charges from +3 to −1 were calculated, in a supercell of 78 atoms whose images lie 9.9 Å apart. There, at one mean-value k-point, away from Γ, VASP relaxed 14 defect structures with PBEsol, and then, with r²SCAN+rVV10, the best at each charge that the defect held. A relaxation stops, often at its first step in the second functional, once it is predicted to gain under 4 meV more in the first or 8 meV in the second, and that gain is counted. One that runs out of steps may have up to 50 meV left. The size correction (after Kumagai and Oba) uses a static permittivity of 4.3 to 5.3 by axis.", "The remaining notes are on the crystal's structure and ground state.", "The gap in r²SCAN+rVV10 is typically 20 to 30% too narrow, by our tests."], "caution": "Some of these results are doubtful; see the notes after them.", "structure": {"cell": {"a": 11.722, "b": 7.524, "c": 3.725, "beta": 94.37}, "sites": [["Cd", "2a", 0, 0, 0], ["C", "8j", 0.0912, 0.4078, 0.9104], ["N", "4g", 0, 0.3164, 0], ["H", "8j", 0.1647, 0.3332, 0.8348], ["Cl", "4i", 0.1578, 0, 0.537]], "relaxed_in": "r²SCAN+rVV10", "starting_structure": "a measured one from the Crystallography Open Database"}, "values": {"host_band_gap_eV": 3.85, "stable_charges": [0, -1], "further_charges_may_be_stable": true, "transition_levels": [{"charges": "0/-1", "above_valence_band_eV": 2.71, "below_conduction_band_eV": 1.14}], "formation_energy_with_fermi_level_at_valence_band_top_eV": {"0": 1.66, "-1": 4.37}, "formation_energy_with_fermi_level_in_mid_gap_eV": 1.66, "growth_for_these_energies": {"chemical_potentials_from_elements_at_0_K_eV": {"N": 0.0}, "in_equilibrium_with": ["the phases into which the crystal would decompose, in its place", "solid CdCl₂ from the Materials Project", "solid Cd(NH₃)₂Cl₂ from the Materials Project"]}, "unpaired_electrons": {"0": 1, "-1": 0}, "capture_of_a_carrier": {"charge_before": -1, "captures": "hole", "zero_phonon_line_eV": 2.71, "relaxation_energy_eV": 0.6, "mean_phonon_energy_meV": 108, "huang_rhys_factor": null, "classical_barrier_to_nonradiative_capture_eV": null, "emission_peak_if_radiative_eV": 2.1, "emission_width_at_300_K_eV": null}}, "ground_state": {"method": "r²SCAN+rVV10", "program": "our DFT code", "energy_above_hull_meV_per_atom": 196, "magnetic_order": "none"}, "notes_on_the_results": {"notes": ["Aligned by the mean electrostatic potential, HSE06's valence-band top lies 0.56 eV below r²SCAN+rVV10's, and its conduction-band bottom 0.48 eV above r²SCAN+rVV10's, whose gap is 2.81 eV with the supercell's settings. Unless it is said below, a deep level stays put while those edges move, so its depth changes by that edge's shift.", "It isn't known whether the defect can turn positive.", "At a charge of 0, with one unpaired electron and 69% of the atoms' spin on two C, its 2 nearest C (at first 1.33 Å away) move about 0.35 Å inwards, and two C have formed a bond of 1.37 Å. At a charge of −1, its 2 nearest C (at first 1.33 Å away) move about 0.3 Å inwards, and two C have formed a bond of 1.42 Å.", "By these energies the crystal can't form from Cl₂, H₂ and N₂ at 1000 K and 1 bar (−1.20 eV for Cl, −0.71 eV for H and −1.03 eV for N), so, of the growths that its competing phases allow, the one that needs the least of those gases is taken, whether or not it is the best. These energies put the crystal 194 meV per atom above its competing phases of other formulas, so it is taken as level with them, which narrows the chemical potentials' range or fixes them.", "Where a closed shell's last filled and first empty orbitals lay close in energy and were at least partly localised, our DFT code relaxed it in r²SCAN+rVV10 both without spin and as a triplet. For the charge of +1, where they lay 0.16 eV apart, the triplet puts a hole into the valence band, and so isn't counted as a state of the defect; its total energy is 0.07 eV lower than the closed shell's. With the true, wider gap the defect might hold such a triplet, so the spin at +1 is unsure in r²SCAN+rVV10. No state with opposed spins and no net moment was sought.", "At a charge of −1 the defect can capture a hole from the valence-band top, which frees 2.71 eV. The atoms then move, by 2.9 amu^½ Å in mass-weighted distance, and give 0.60 eV to phonons, so the emission peaks at 2.10 eV. Of that relaxation, 0.24 eV is the correction for the cell's size, mostly for the ions' polarisation beyond it. The motion and its forces are only those within the cell. By the forces that set off that motion, the phonons' mean energy is 108 meV. The band's width isn't given, since that one phonon energy would overstate it. The classical barrier to capture and the Huang–Rhys factor are too sensitive to the small forces that were left on the initial structure to be given. Any error in HSE06's gap passes into these energies. Stiff modes rule the phonons' mean energy, and far softer ones the atoms' motion, so a Huang–Rhys factor made from that energy couldn't be trusted. In our tests in GaN, this method's emission peaks were 0.15 to 0.9 eV too low.", "This method gives each carrier all of its band edge's move from r²SCAN to HSE06, or none of it, though a carrier may really take a part. Carriers that several atoms near the defect share are given none, which may leave the calculated state too low at a charge of +1. So the energy at a charge of +1 turns on that, and isn't settled.", "These numbers aren't settled, and are only for information. With the Fermi level at the valence-band top, the formation energy came out at 1.67 eV at a charge of +1.", "No growth is in equilibrium with so unstable a crystal. Its own atoms' chemical potentials are on average 0.19 eV higher than those that are used, and one element's may be many times that, which would shift the formation energies, but not the levels.", "HSE06 often makes so wide a gap too narrow, by a few tenths of an eV or, in the widest, by over 2 eV, so levels may lie further from one edge or both than is given, and one just inside the true gap may be missed. The edges' error also passes into the formation energies of charged states, and of those with a shallow or localised carrier."]}, "run_times": {"this_property": ["Our DFT code, r²SCAN single point, 2 runs (13 atoms): 7 s (54 k-points) and 14 s (240 k-points) on 4 vCPUs (AMD EPYC).", "Our DFT code, r²SCAN single point with band energies (13 atoms, 54 k-points, bands at 118 k-points): 6 s on 16 vCPUs (AMD EPYC).", "Our DFT code, r²SCAN single point with band energies, 2 runs (13 atoms, 54 k-points): 6 s (bands at 35 k-points) and 6 s (bands at 15 k-points) on 4 vCPUs (AMD EPYC).", "Our DFT code, HSE06 single point with band energies (13 atoms, 54 k-points, bands at 4 k-points): 40 s on 16 vCPUs (Intel Xeon).", "Our DFT code, r²SCAN single point with band energies (13 atoms, 135 k-points, bands at 4 k-points): 11 s on 4 vCPUs (AMD EPYC).", "Our DFT code, r²SCAN DFPT Γ-point phonons, permittivity and Born charges with their ground state (13 atoms, 54 k-points, further k-points of its own for the field's response): 19 s on 16 vCPUs (AMD EPYC).", "pydefect, finite-size charge corrections, 15 runs: 2 to 3 s each on 4 vCPUs (AMD EPYC), summing to 38 s.", "Our DFT code, r²SCAN+rVV10 relaxation of a supercell's atoms, to compare its spins, 2 runs (77 atoms, 1 k-point): 70 s (4 steps) and 3.4 min (spin-polarised, 7 steps) on 4 vCPUs (Intel Xeon).", "Its runs, timed or not, include those on the perfect crystal, and any on an element, but not those behind its hull of competing phases."]}}